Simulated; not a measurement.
{"formula": "Rh3Al", "space_group": "I4/mmm", "property": "relaxed structure and formation energy", "method": {"name": "r²SCAN", "program": "dft", "known_error": "On alloys and other crystals with few anions or none in our tests, it missed measured formation enthalpies by 0.05 eV per atom and volumes by 1.5% on average. Its competing phases and elements may have used any of our builds. Put on one zero, their energies agreed within 0.13 meV per atom in nine of ten, but about one magnetic run in fifty ended in another state."}, "notes": ["A learned potential took the relaxation's first steps, and DFT finished it. No distortion of lower symmetry was looked for, except any that an order of spins or orbitals brings, so the crystal may be unstable against one.", "The hull is built from a list of measured and predicted phases of these elements, in the same method. Most of those were relaxed by a learned potential and then loosely by DFT, which in a few left the potential's cell as it was.", "In our tests the cohesive energies of 22 transition metals missed by 0.4 eV per atom on average, and a compound carries its elements' errors in proportion.", "The states at the Fermi level are averaged over about 0.1 eV.", "A label such as Rh1 counts that element's sites, in the structure's order.", "The formation energy is relative to fcc Rh and fcc Al."], "values": {"formation_energy_eV_per_atom": -0.516, "energy_above_hull_meV_per_atom": 67, "cohesive_energy_eV_per_atom": 5.49, "band_gap_eV": 0.0, "states_at_fermi_level_per_eV_per_atom": 0.66, "unenhanced_sommerfeld_coefficient_mJ_per_K2_per_mol_of_atoms": 1.54, "density_g_per_cm3": 10.2, "volume_Å3_per_atom": 13.66, "magnetic_order": "none", "dimensions_of_bonding": 3, "is_polar": false, "nearest_neighbours_Å": {"Rh–Al": 2.67, "Rh–Rh": 2.67}, "neighbours": {"Rh1": "8 Rh at 2.67 Å and 4 Al at 2.71 Å [cuboctahedron]", "Rh2": "8 Rh (4 at 2.67 and 4 at 2.71 Å) and 4 Al at 2.67 Å [cuboctahedron]", "Al": "12 Rh (8 at 2.67 and 4 at 2.71 Å) [cuboctahedron]"}, "shortest_distances_of_other_pairs_Å": {"Al–Al": 3.83}, "lowest_mixture_of_other_formulas": [{"formula": "RhAl", "space_group": "Pm-3m", "share_of_atoms": 0.5, "formation_energy_eV_per_atom": -1.167, "structure_is_from": "the Materials Project"}, {"formula": "Rh", "share_of_atoms": 0.5}], "energy_above_that_mixture_meV_per_atom": 67}, "measured": ["Measured on Rh3Al (phase not stated): density 10.089 g/cm³ (X-ray)."], "structure": {"cell": {"a": 3.832, "c": 7.443}, "sites": [["Rh", "2a", 0, 0, 0], ["Rh", "4d", 0, 0.5, 0.25], ["Al", "2b", 0, 0, 0.5]], "relaxed_in": "r²SCAN", "before_relaxation": {"source": "a calculated one from the Open Quantum Materials Database", "space_group": "I4/mmm", "cell": {"a": 3.849, "c": 7.551}, "sites": [["Rh", "2a", 0, 0, 0], ["Rh", "4d", 0, 0.5, 0.25], ["Al", "2b", 0, 0, 0.5]]}}, "notes_on_the_results": {"notes": ["Another structure of this formula, one from the Materials Project in space group P6_3/mmc, lies 15 meV per atom above the crystal.", "The relaxed crystal is itself among the listed phases, one built by analogy with a form of Rh₃Ga.", "No lower state came from starting with parallel or opposed spins."]}, "run_times": {"relaxation_and_ground_state": ["The learned potential PET-MAD, first guess at the structure, which DFT may not use (4 atoms): 14 s on 4 vCPUs (AMD EPYC).", "r²SCAN single point, 10 runs: from 5 s (4 atoms, 600 k-points, light settings) to 13 s (8 atoms, 300 k-points, spin-polarised, light settings) on 4 vCPUs (AMD EPYC), summing to 75 s.", "r²SCAN relaxation (4 atoms, 800 k-points, 5 steps): 8 s on 4 vCPUs (AMD EPYC).", "r²SCAN relaxation (4 atoms, 3,888 k-points, 4 steps): 10 s on 16 vCPUs (AMD EPYC).", "r²SCAN single point with band energies (4 atoms, 800 k-points, bands at 301 k-points): 11 s on 4 vCPUs (AMD EPYC).", "Together these used 9.9 vCPU-minutes."]}}